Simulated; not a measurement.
{"formula": "Ag5Se", "space_group": "Cmmm", "property": "orbital make-up of the electronic states", "method": {"name": "r²SCAN, with Löwdin's projections of the states", "program": "our DFT code", "known_error": "In our tests on 61 crystals, our DFT code and VASP agreed within 0.05 eV on a centre and 1 point on a share nine times in ten, but another choice of orbitals often changes a share by 10 to 60% of itself, and typically moves a centre by 0.1 eV, or by 0.3 for an early metal's d and 0.7 for a metal's p."}, "notes": ["Our DFT code projects the states on free atoms' orbitals, made orthogonal by Löwdin's method, and our own script averages over energy, so counts and shares are approximate.", "A shell's centre is the mean energy of the middle 80% of its filled states, over all its element's atoms, and its marks are the means around their 10% and 90% points. Its count includes its share of the bonds, so a formally empty shell has one too.", "Energies are from the Fermi level, and states are counted down to −12 eV, or −17 for Se 4p. A shell may have gaps between its marks, so its centre is a mean and needn't be a level. Weight in a distant band can pull a mark far out, and the centre too.", "Densities of states are of both spins, and are converged to about 5%, except beside narrow peaks and in dips. Those at the Fermi level are averaged over about 0.1 eV, so beside a steep edge they take in its tail.", "These states are calculated without spin–orbit coupling, which would split Se 4p."], "caution": "Some of these results are doubtful; see the notes after them.", "structure": {"cell": {"a": 4.136, "b": 12.846, "c": 4.085}, "sites": [["Ag", "2a", 0, 0, 0], ["Ag", "4i", 0, 0.3279, 0], ["Ag", "4j", 0, 0.1699, 0.5], ["Se", "2c", 0.5, 0, 0.5]], "relaxed_in": "r²SCAN", "starting_structure": "a calculated one from the Alexandria database"}, "values": {"filled_shells": {"Ag 4d": {"electrons_per_atom": 9.9, "centre_eV": -4.64, "lower_mark_eV": -6.0, "upper_mark_eV": -3.3}, "Se 4p": {"electrons_per_atom": 4.8, "centre_eV": -3.65, "lower_mark_eV": -6.4, "upper_mark_eV": -1.0}}, "states_at_the_fermi_level_per_eV_per_atom": 0.2, "mean_states_per_eV_per_atom_in_ranges_from_the_fermi_level": {"−1.5 to 0 eV": 0.28, "−0.3 to 0 eV": 0.21, "0 to 0.3 eV": 0.19, "0 to 1.5 eV": 0.21}, "shares_at_the_fermi_level_percent": {"Se 4p": 21, "Ag 4d": 12, "the rest": 68}, "states_at_the_fermi_level_per_eV_per_atom_of_its_element": {"Ag 4d": 0.028, "Se 4p": 0.25}}, "ground_state": {"method": "r²SCAN", "program": "our DFT code", "energy_above_hull_meV_per_atom": 46, "magnetic_order": "none"}, "notes_on_the_results": {"notes": ["Within 1.5 eV of the Fermi level the density of states, per eV and atom and averaged over about 0.1 eV, is highest (0.44) at the lower end of that range. Within 1.5 eV of the Fermi level it is lowest (0.19) at +0.15 eV.", "The rest of the states lies in shells that aren't named, such as most elements' outer s, or in no orbital, as between the atoms. At the Fermi level it is so large that the named shells are a poor description. Most metals' empty p shells aren't projected on, so their neighbours' counts and shares take in part of that weight."]}, "run_times": {"this_property": ["Our DFT code, r²SCAN single point with density of states (6 atoms, 9×9×9 k-mesh, 4,624-point k-mesh for the density of states): 22 s on 16 vCPUs (AMD EPYC)."]}}